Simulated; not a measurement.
{"formula": "MgAg5", "space_group": "P-62m", "property": "optical response and colour of a metal", "method": {"name": "r²SCAN", "program": "dft", "known_error": "In our tests on 21 metals, its reflectance near 633 nm missed the measured one by 4 percentage points in the median, but by 19 to 28 in copper, TiN and AuAl₂, and in an earlier test by 38 in VN."}, "notes": ["The spectrum is that of independent particles, without local fields or spin–orbit coupling. The free electrons' damping isn't calculated, but taken as 0.1 eV. The transitions between bands are smeared by 0.1 eV, and their lifetimes, which would smooth peaks and dips, are left out.", "A reflectance is a flat surface's at normal incidence, and the colour is that of its mirror reflection in daylight. They and ε are means over polarisations. The film is free-standing and has that mean ε, and the sunlight is AM1.5G. The sphere is far smaller than the wavelength, and a value for a range is a mean over photon energy.", "r²SCAN puts the filled d bands of Ag too high, so any transitions from them begin too low, in a true metal by some tenths of an eV.", "The lowest plasmon is taken as the first energy at which ε₁ rises through zero with an ε₂ under 2, or under 5 if that zero is sharp. The strongest peak of energy loss can lie far higher."], "caution": "The crystal's structure or ground state is in some doubt; see the notes after the results.", "structure": {"cell": {"a": 5.034, "c": 4.761}, "sites": [["Mg", "1a", 0, 0, 0], ["Ag", "2c", "1/3", "2/3", 0], ["Ag", "3g", 0.3335, 0, 0.5]], "relaxed_in": "r²SCAN", "starting_structure": "a calculated one from the Materials Project"}, "values": {"unscreened_plasma_energy_of_free_electrons_eV": 8.2, "least_unscreened_plasma_energy_over_polarisations_eV": 8.06, "polarisation_of_plasmon_and_onset": "none, as they are those of the mean ε", "lowest_plasmon_eV": 7.35, "interband_onset_eV": null, "reflectance_percent": {"450 nm": 88, "550 nm": 91, "633 nm": 91, "650 nm": 91}, "permittivity_at_633_nm": {"ε1": -21, "ε2": 5.1}, "interband_ε2": {"0.5 eV": 35, "0.75 eV": 15, "1 eV": 15, "1.25 eV": 22, "1.5 eV": 13, "2 eV": 3.9, "3 eV": 1.4, "5 eV": 3.8}, "plasmonic_quality_−ε1/ε2_at_633_nm": 4.2, "colour_CIELAB": {"L*": 96, "a*": -1, "b*": 2, "C*": 2}, "sunlight_absorbed_by_an_opaque_piece_percent": 11, "daylight_through_a_10_nm_film_percent": 43, "width_of_hyperbolic_range_eV": 0.0, "absorption_of_a_small_sphere_in_water_um2_per_um3": {"400 to 700 nm": 22, "700 to 1350 nm": 1.4}, "mean_interband_ε2_from_800_to_2500_nm": 18}, "ground_state": {"method": "r²SCAN", "program": "dft", "energy_above_hull_meV_per_atom": 7, "magnetic_order": "none"}, "notes_on_the_results": {"notes": ["The free electrons' plasma energy is 8.20 eV (8.1 across c and 8.5 along c). With the transitions between bands, the lowest plasmon lies at 7.35 eV, where the mean ε₁ rises through zero and ε₂, with the free electrons' part, is 1.5. By axis, the lowest plasmons are: 7.27 eV across c and 7.51 eV along c.", "Up to 8 eV, the mean ε₂ of the transitions between bands has local peaks of 22 at 1.3 eV and 4.2 at 4.4 eV. It is already over 1 at 0.3 eV, the lowest energy that is looked at, so no onset is given. A clear window, in which it stays under 1 just above the plasmon, is looked for only where the plasmon lies under 5 eV.", "At 633 nm, depending on the polarisation, it reflects 90% across c and 93% along c, a contrast of 3 points.", "Between 0.5 and 5 eV, a small sphere of it in water absorbs with its most prominent peak at 3.35 eV, where its cross-section for each volume is 266 μm² per μm³ and ε is −3.5 + 1.0i for the polarisation that absorbs most. The sphere's plasmon needs ε₁ near −3.5 and a small ε₂.", "From 7.28 eV to 7.51 eV, ε₁ is negative for one polarisation and positive for another. But to count as hyperbolic it has to be larger in size than ε₂ in both, and no such range is 0.05 eV wide. Within that stretch it comes nearest at 7.39 eV, where ε is 0.12 + 1.5i across c and −0.12 + 1.5i along c.", "The remaining notes are on the crystal's structure and ground state.", "Learned potentials relaxed some other structures of this formula and put them higher, and DFT didn't calculate them, so one may still be lower."]}, "run_times": {"this_property": ["r²SCAN single point with independent-particle optics (6 atoms, 9×9×9 k-mesh, 87 bands, k·p interpolation between the k-points): 27 s on 4 vCPUs (AMD EPYC)."]}}